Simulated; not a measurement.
{"formula": "Pu2HfH6", "space_group": "Immm", "property": "magnetic ground state among collinear orders", "method": {"name": "r²SCAN", "program": "dft", "known_error": "On compounds of Ce, Yb and the actinides in our tests, it told rightly whether a magnet has a net moment or is an antiferromagnet in 29 of 41, and gave moments to 30 of 43 that have no magnetic order."}, "notes": ["The moments are spins alone, and a site's is that within a sphere whose radius is about 0.4 of its atom's shortest bond.", "The values with spin–orbit coupling rest on a further run, with no atom moved and the spins started along c. All the others leave it out. A small change in an actinide's spin doesn't show that the coupling matters little.", "A partly filled 5f shell has several states in r²SCAN, and a calculation can end in one that is up to 0.1 eV per atom above the lowest, with another gap and another ranking of the magnetic orders. In our tests, r²SCAN's volumes for metals with moments on plutonium ran from 6% too small to 10% too large.", "The moments on plutonium are the spins alone, without the orbital moment, which opposes the spin and is usually as large or larger. The real moments on plutonium, and their order, may be quite different, and in many such metals they vanish. With five 5f electrons plutonium's real moment is about 1 μB at most, and with six it is zero, so a larger spin here doesn't mean a larger real moment.", "The fillings of the 5f orbitals in these states weren't compared, so some of the difference between them may not be a coupling of the spins.", "DFT can miss strong correlation in the 5f bands of plutonium, so the real states at the Fermi level may be quite different.", "r²SCAN can give a metal moments that are too large, or that the real one lacks, and can choose the wrong order."], "caution": "Some of these results are doubtful; see the notes after them.", "values": {"magnetic_order": "antiferromagnetic", "kind_of_order_is_decided_in_this_method": true, "net_moment_μB_per_formula_unit": 0.0, "site_moments_μB": {"Pu": [4.4, -4.4]}, "with_spin_orbit": {"sizes_of_spin_moments_μB": {"Pu": 4.18}}, "without_it_on_the_same_k_points": {"sizes_of_spin_moments_μB": {"Pu": 4.4}}, "list_of_orders": [{"order": "the ground state's order (spins opposed in all of the Pu–Pu pairs at 3.48 Å, none at 3.51 Å and half at 3.72 Å)", "energy_meV_per_magnetic_atom": -50}, {"order": "spins opposed in none of the Pu–Pu pairs at 3.48 Å, all at 3.51 Å and half at 3.72 Å", "energy_meV_per_magnetic_atom": -19.6}, {"order": "spins opposed in none of the Pu–Pu pairs at 3.48 Å, none at 3.51 Å and half at 3.72 Å", "energy_meV_per_magnetic_atom": -17.0}, {"order": "spins opposed in none of the Pu–Pu pairs at 3.48 Å, none at 3.51 Å and all at 3.72 Å", "energy_meV_per_magnetic_atom": -14.3}, {"order": "parallel spins", "energy_meV_per_magnetic_atom": 0}]}, "structure": {"cell": {"a": 3.51, "b": 5.287, "c": 10.769}, "sites": [["Pu", "4i", 0, 0, 0.3394], ["Hf", "2a", 0, 0, 0], ["H", "4h", 0, 0.2887, 0.5], ["H", "8l", 0, 0.2221, 0.1555]], "relaxed_in": "r²SCAN", "starting_structure": "a calculated one from the Alexandria database"}, "ground_state": {"method": "r²SCAN", "program": "dft", "energy_above_hull_meV_per_atom": 35}, "notes_on_the_results": {"notes": ["By their coarse meshes of k-points, the list's energies can be several meV off.", "Spins are opposed in all of the Pu–Pu pairs at 3.46 Å and in none at 3.51 Å. The spins form (011) layers 1.5 to 3.2 Å apart, two up and two down.", "This is the lowest state found from ten collinear starts. The list's distances and energies, per Pu, are from rougher runs with fewer k-points, on the structure relaxed from parallel spins. With the two compared states relaxed and with the full k-points, this state lies 52 meV per Pu below parallel spins. The list leaves out further states, from −14.1 up.", "In its magnetic order, a distortion strains the crystal by up to 0.5% and shifts atoms by up to 0.02 Å, which is averaged out in the structure that is given.", "Spin–orbit coupling takes the ground state's density of states at the Fermi level from 0.44 to 0.33 per eV per atom."]}}